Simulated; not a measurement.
{"formula": "K11In6Bi9", "space_group": "P-1", "property": "Bader charges", "method": {"name": "r²SCAN+rVV10, with Bader's analysis of the density", "program": "our DFT code", "known_error": "In our tests on over 100 crystals, our DFT code's and VASP's mean charges of an element differed by 0.01 e in the median, and by about 0.3 e at most, in perchlorates, where our DFT code's match a calculation with all the electrons."}, "notes": ["Sites are numbered by element in the order of the structure's list, and are given only where an element's atoms differ by 0.05 e or more.", "A Bader charge is not an oxidation state: in a salt it's usually smaller, and in an alloy it also counts how the atoms share the space.", "Our own script averages the atoms' charges, and gives any maximum of the density on a bond between two like atoms of a non-metal or metalloid to those atoms.", "The values leave out spin–orbit coupling.", "The remaining notes are on the crystal's structure and ground state.", "The ground state's band edges weren't searched for again with spin–orbit coupling, so its gap with that may be too wide. The ground state's two gaps alone don't show whether spin–orbit coupling has inverted the bands.", "Without spin–orbit coupling, the gap in r²SCAN+rVV10 of a compound of Pb, Bi or Po can be far wider than the real one, as it is in PbTe and Bi₂Te₃.", "With spin–orbit coupling a gap in r²SCAN+rVV10 is usually too narrow, unless the bands are inverted, so it needn't be nearer the real one than the gap without."], "structure": {"cell": {"a": 12.067, "b": 13.232, "c": 13.674, "alpha": 76.41, "beta": 63.6, "gamma": 76.03}, "sites": [["K", "1a", 0, 0, 0], ["K", "1c", 0, 0.5, 0], ["K", "2i", 0.0391, 0.249, 0.286], ["K", "2i", 0.05, 0.2204, 0.7851], ["K", "2i", 0.0489, 0.4868, 0.6329], ["K", "2i", 0.2038, 0.9581, 0.1947], ["K", "2i", 0.3012, 0.8119, 0.4895], ["K", "2i", 0.3754, 0.0433, 0.807], ["K", "2i", 0.3833, 0.5139, 0.931], ["K", "2i", 0.402, 0.5245, 0.4078], ["K", "2i", 0.4074, 0.2207, 0.0688], ["K", "2i", 0.4533, 0.7582, 0.7037], ["In", "2i", 0.0609, 0.0554, 0.5361], ["In", "2i", 0.1288, 0.7424, 0.8832], ["In", "2i", 0.2024, 0.2951, 0.4513], ["In", "2i", 0.2732, 0.6574, 0.1988], ["In", "2i", 0.2939, 0.3488, 0.8005], ["In", "2i", 0.3713, 0.0529, 0.5395], ["Bi", "2i", 0.0736, 0.7234, 0.4243], ["Bi", "2i", 0.1486, 0.2164, 1.0056], ["Bi", "2i", 0.1485, 0.9554, 0.7218], ["Bi", "2i", 0.2461, 0.578, 0.7258], ["Bi", "2i", 0.27, 0.79, 0.9918], ["Bi", "2i", 0.283, 0.4306, 0.2299], ["Bi", "2i", 0.3029, 0.0965, 0.3461], ["Bi", "2i", 0.3569, 0.2735, 0.5807], ["Bi", "2i", 0.4547, 0.7604, 0.216]], "relaxed_in": "r²SCAN+rVV10", "starting_structure": "a measured one from the Crystallography Open Database"}, "values": {"mean_charges_e": {"K": 0.75, "In": 0.15, "Bi": -1.02}, "charges_of_unlike_sites_e": {"Bi1": -0.92, "Bi2": -1.09, "Bi3": -0.96, "Bi4": -1.12, "Bi5": -1.08, "Bi6": -1.08, "Bi7": -0.97, "Bi8": -0.89, "Bi9": -1.03}, "mean_basin_volumes_Å3": {"K": 23.9, "In": 30.9, "Bi": 53.9}}, "ground_state": {"method": "r²SCAN+rVV10", "program": "our DFT code", "energy_above_hull_meV_per_atom": 0, "magnetic_order": "none"}, "run_times": {"this_property": ["Our DFT code, r²SCAN+rVV10 single point with Bader charges (52 atoms, 3×3×3 k-mesh): 2.9 min on 16 vCPUs (Intel Xeon)."]}}